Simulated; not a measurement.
{"formula": "Sr3ZnTa2O9", "space_group": "P-3m1", "property": "shifts of the vibrations at Γ with pressure", "method": {"name": "harmonic modes at Γ, from force constants by perturbation theory in r²SCAN, in cells with 2% less and more volume, with the shape and atoms relaxed", "program": "The DFT code, with our own scripts for the modes and their slopes", "known_error": "In our tests on 14 insulators without moments, half of 62 measured slopes, all under 10 cm⁻¹ per GPa, were met within 0.4, and nine in ten within 1.1."}, "notes": ["A Grüneisen parameter is −d ln ν/d ln V, and a slope is that times the frequency over the bulk modulus, both at zero pressure and 0 K.", "A line whose frequency is imaginary or zero is given no shift.", "In our tests, two codes' Grüneisen parameters differed by up to 0.15 for lines above 170 cm⁻¹, and mostly by up to 0.4 for those from 90 to 150, and none under 90 was compared. For a line near 90 cm⁻¹ that pressure softens fast, they were −5.9 and −4.4.", "Polar modes are taken at their transverse frequencies.", "A negative frequency is an imaginary one.", "The values leave out spin–orbit coupling.", "The remaining notes are on the crystal's structure and ground state.", "In a wide-gap oxide of Ti, V, Nb, Ta, Mo or W, the gap in r²SCAN is typically 0 to 15% below the measured edge of absorption, by our tests.", "With spin–orbit coupling a gap in r²SCAN is usually too narrow, so it needn't be nearer the real one than the gap without."], "caution": "Some of these results are doubtful; see the notes after them.", "structure": {"cell": {"a": 5.667, "c": 6.979}, "sites": [["Sr", "1a", 0, 0, 0], ["Sr", "2d", "1/3", "2/3", 0.3399], ["Zn", "1b", 0, 0, 0.5], ["Ta", "2d", "1/3", "2/3", 0.8228], ["O", "3e", 0.5, 0, 0], ["O", "6i", 0.1699, 0.8301, 0.6738]], "relaxed_in": "r²SCAN", "starting_structure": "a calculated one from the Materials Project"}, "values": {"highest_mode_slope_cm-1_per_GPa": null, "highest_mode_gruneisen_parameter": null, "least_gruneisen_parameter_of_modes_from_50_cm-1": null, "modes": [{"frequency_cm-1": -70, "symmetry": "A1u", "allowed_in": "neither Raman nor infrared", "gruneisen_parameter": null, "slope_cm-1_per_GPa": null, "kinetic_energy_and_motion": "O 100%"}, {"frequency_cm-1": -54, "symmetry": "A2g", "allowed_in": "neither Raman nor infrared", "gruneisen_parameter": null, "slope_cm-1_per_GPa": null, "kinetic_energy_and_motion": "O 100%"}, {"frequency_cm-1": -39, "symmetry": "Eu", "allowed_in": "infrared", "gruneisen_parameter": null, "slope_cm-1_per_GPa": null, "kinetic_energy_and_motion": "O 98%"}, {"frequency_cm-1": 66, "symmetry": "Eg", "allowed_in": "Raman", "gruneisen_parameter": null, "slope_cm-1_per_GPa": null, "kinetic_energy_and_motion": "O 74%, Ta 25%"}, {"frequency_cm-1": 82, "symmetry": "Eu", "allowed_in": "infrared", "gruneisen_parameter": null, "slope_cm-1_per_GPa": null, "kinetic_energy_and_motion": "Sr 65%, O 25%"}, {"frequency_cm-1": 83, "symmetry": "A2u", "allowed_in": "infrared", "gruneisen_parameter": null, "slope_cm-1_per_GPa": null, "kinetic_energy_and_motion": "Sr 82%"}, {"frequency_cm-1": 91, "symmetry": "Eg", "allowed_in": "Raman", "gruneisen_parameter": null, "slope_cm-1_per_GPa": null, "kinetic_energy_and_motion": "Sr 94%"}, {"frequency_cm-1": 95, "symmetry": "A2u", "allowed_in": "infrared", "gruneisen_parameter": null, "slope_cm-1_per_GPa": null, "kinetic_energy_and_motion": "Sr 73%, O 22%"}, {"frequency_cm-1": 98, "symmetry": "A1g", "allowed_in": "Raman", "gruneisen_parameter": null, "slope_cm-1_per_GPa": null, "kinetic_energy_and_motion": "Sr 89%"}, {"frequency_cm-1": 108, "symmetry": "Eu", "allowed_in": "infrared", "gruneisen_parameter": null, "slope_cm-1_per_GPa": null, "kinetic_energy_and_motion": "Sr 90%"}, {"frequency_cm-1": 183, "symmetry": "Eu", "allowed_in": "infrared", "gruneisen_parameter": null, "slope_cm-1_per_GPa": null, "kinetic_energy_and_motion": "O 50%, Zn 36%"}, {"frequency_cm-1": 199, "symmetry": "A2u", "allowed_in": "infrared", "gruneisen_parameter": null, "slope_cm-1_per_GPa": null, "kinetic_energy_and_motion": "Zn 74%, O 21%"}, {"frequency_cm-1": 203, "symmetry": "A1u", "allowed_in": "neither Raman nor infrared", "gruneisen_parameter": null, "slope_cm-1_per_GPa": null, "kinetic_energy_and_motion": "O 100%"}, {"frequency_cm-1": 204, "symmetry": "Eu", "allowed_in": "infrared", "gruneisen_parameter": null, "slope_cm-1_per_GPa": null, "kinetic_energy_and_motion": "O 71%, Zn 28%"}, {"frequency_cm-1": 220, "symmetry": "A1g", "allowed_in": "Raman", "gruneisen_parameter": null, "slope_cm-1_per_GPa": null, "kinetic_energy_and_motion": "Ta 80%"}, {"frequency_cm-1": 232, "symmetry": "Eu", "allowed_in": "infrared", "gruneisen_parameter": null, "slope_cm-1_per_GPa": null, "kinetic_energy_and_motion": "Ta 36%, O 35%, Zn 25%"}, {"frequency_cm-1": 235, "symmetry": "Eg", "allowed_in": "Raman", "gruneisen_parameter": null, "slope_cm-1_per_GPa": null, "kinetic_energy_and_motion": "Ta 66%, O 31%"}, {"frequency_cm-1": 264, "symmetry": "A2u", "allowed_in": "infrared", "gruneisen_parameter": null, "slope_cm-1_per_GPa": null, "kinetic_energy_and_motion": "O 41%, Ta 38%"}, {"frequency_cm-1": 369, "symmetry": "Eg", "allowed_in": "Raman", "gruneisen_parameter": null, "slope_cm-1_per_GPa": null, "kinetic_energy_and_motion": "O 94%"}, {"frequency_cm-1": 405, "symmetry": "Eu", "allowed_in": "infrared", "gruneisen_parameter": null, "slope_cm-1_per_GPa": null, "kinetic_energy_and_motion": "O 99%"}, {"frequency_cm-1": 417, "symmetry": "A1g", "allowed_in": "Raman", "gruneisen_parameter": null, "slope_cm-1_per_GPa": null, "kinetic_energy_and_motion": "O 91%"}, {"frequency_cm-1": 424, "symmetry": "A2u", "allowed_in": "infrared", "gruneisen_parameter": null, "slope_cm-1_per_GPa": null, "kinetic_energy_and_motion": "O 98%"}, {"frequency_cm-1": 585, "symmetry": "Eu", "allowed_in": "infrared", "gruneisen_parameter": null, "slope_cm-1_per_GPa": null, "kinetic_energy_and_motion": "O 100%; stretches Ta–O"}, {"frequency_cm-1": 614, "symmetry": "Eg", "allowed_in": "Raman", "gruneisen_parameter": null, "slope_cm-1_per_GPa": null, "kinetic_energy_and_motion": "O 96%; stretches Ta–O"}, {"frequency_cm-1": 632, "symmetry": "A2u", "allowed_in": "infrared", "gruneisen_parameter": null, "slope_cm-1_per_GPa": null, "kinetic_energy_and_motion": "O 97%; stretches Ta–O"}, {"frequency_cm-1": 681, "symmetry": "Eu", "allowed_in": "infrared", "gruneisen_parameter": null, "slope_cm-1_per_GPa": null, "kinetic_energy_and_motion": "O 98%; stretches Ta–O"}, {"frequency_cm-1": 854, "symmetry": "A1g", "allowed_in": "Raman", "gruneisen_parameter": null, "slope_cm-1_per_GPa": null, "kinetic_energy_and_motion": "O 97%; stretches Ta–O"}, {"frequency_cm-1": 875, "symmetry": "A2u", "allowed_in": "infrared", "gruneisen_parameter": null, "slope_cm-1_per_GPa": null, "kinetic_energy_and_motion": "O 100%; stretches Ta–O"}], "bulk_modulus_GPa": 162, "percent_change_of_axes_for_1_percent_of_volume": {"a": 0.34, "c": 0.33}}, "ground_state": {"method": "r²SCAN", "program": "dft", "energy_above_hull_meV_per_atom": 0, "magnetic_order": "none"}, "notes_on_the_results": {"notes": ["An imaginary frequency means that in r²SCAN the crystal would distort along that vibration. Moving the atoms along the vibration at 70i cm⁻¹ would lower the space group to P321.", "No shift counts as a value, since the structure is unstable as calculated.", "Its harmonic spectrum, by frozen waves, has a mode of 142i cm⁻¹ at A, so the crystal may distort at 0 K, and all of this is for the undistorted structure."]}, "run_times": {"this_property": ["r²SCAN relaxation in a fixed cell, 5 runs (15 atoms, 243 k-points): from 6 s (1 step) to 12 s (6 steps) on 16 vCPUs (AMD EPYC), summing to 43 s.", "r²SCAN DFPT Γ-point phonons with their ground state, 3 runs (15 atoms, 4×4×4 k-mesh): 13 to 50 s each on 16 vCPUs, summing to 1.8 min.", "Together these used 41 vCPU-minutes."]}}